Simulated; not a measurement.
{"formula": "BaPtZn4", "space_group": "Pmma", "property": "orbital make-up of the electronic states", "method": {"name": "r²SCAN, with Löwdin's projections of the states", "program": "our DFT code", "known_error": "In our tests on 61 crystals, our DFT code and VASP agreed within 0.05 eV on a centre and 1 point on a share nine times in ten, but another choice of orbitals often changes a share by 10 to 60% of itself, and typically moves a centre by 0.1 eV, or by 0.3 for an early metal's d and 0.7 for a metal's p."}, "notes": ["Our DFT code projects the states on free atoms' orbitals, made orthogonal by Löwdin's method, and our own script averages over energy, so counts and shares are approximate.", "A shell's centre is the mean energy of the middle 80% of its filled states, over all its element's atoms, and its marks are the means around their 10% and 90% points. Its count includes its share of the bonds, so a formally empty shell has one too.", "In our tests against measurement (in arXiv:1505.05245 and arXiv:2007.11150), r²SCAN put the d states of Zn and Cd 1.6 to 3.2 eV too high.", "Energies are from the Fermi level, and states are counted down to −12 eV, or −17 for Ba 5p and Zn 3d. A shell may have gaps between its marks, so its centre is a mean and needn't be a level. Weight in a distant band can pull a mark far out, and the centre too.", "Densities of states are of both spins, and are converged to about 5%, except beside narrow peaks and in dips. Those at the Fermi level are averaged over about 0.1 eV, so beside a steep edge they take in its tail.", "The empty d shell of Ba is projected on for the shares, and not for the counts.", "The d shell of Ba is wide enough to take in part of the neighbours' states, so its weight at the Fermi level can be too high.", "These states are calculated without spin–orbit coupling, which would split Ba 5p and Pt 5d."], "caution": "Some of these results are doubtful; see the notes after them.", "structure": {"cell": {"a": 7.901, "b": 4.135, "c": 7.788}, "sites": [["Ba", "2e", 0.25, 0, 0.4068], ["Pt", "2e", 0.25, 0, 0.8132], ["Zn", "2a", 0, 0, 0], ["Zn", "2f", 0.25, 0.5, 0.0595], ["Zn", "4j", 0.0559, 0.5, 0.7712]], "relaxed_in": "r²SCAN", "starting_structure": "a calculated one from the Alexandria database"}, "values": {"filled_shells": {"Ba 5p": {"electrons_per_atom": 6.0, "centre_eV": -13.84, "lower_mark_eV": -14.1, "upper_mark_eV": -13.6}, "Pt 5d": {"electrons_per_atom": 9.4, "centre_eV": -3.52, "lower_mark_eV": -5.7, "upper_mark_eV": -2.2}, "Zn 3d": {"electrons_per_atom": 10.0, "centre_eV": -7.4, "lower_mark_eV": -7.9, "upper_mark_eV": -7.0}}, "states_at_the_fermi_level_per_eV_per_atom": 0.49, "mean_states_per_eV_per_atom_in_ranges_from_the_fermi_level": {"−1.5 to 0 eV": 0.36, "−0.3 to 0 eV": 0.43, "0 to 0.3 eV": 0.44, "0 to 1.5 eV": 0.39}, "shares_at_the_fermi_level_percent": {"Ba 5d": 29, "Pt 5d": 7, "Zn 3d": 1, "the rest": 63}, "states_at_the_fermi_level_per_eV_per_atom_of_its_element": {"Ba 5d": 0.85, "Pt 5d": 0.2, "Zn 3d": 0.008}}, "ground_state": {"method": "r²SCAN", "program": "our DFT code", "energy_above_hull_meV_per_atom": 71, "magnetic_order": "none"}, "notes_on_the_results": {"notes": ["Within 1.5 eV of the Fermi level the density of states, per eV and atom and averaged over about 0.1 eV, is highest (0.49) at +0.60 eV. It stays above half of that from −1.28 to +1.33 eV. Within 1.5 eV of the Fermi level it is lowest (0.20) at +1.45 eV.", "The rest of the states lies in shells that aren't named, such as most elements' outer s, or in no orbital, as between the atoms. At the Fermi level it is so large that the named shells are a poor description. Most metals' empty p shells aren't projected on, so their neighbours' counts and shares take in part of that weight."]}, "run_times": {"this_property": ["Our DFT code, r²SCAN single point with density of states, 2 runs (12 atoms, 225 k-points, 1,296-point k-mesh for the density of states): 34 to 37 s each on 16 vCPUs (AMD EPYC).", "Of these, the runs added for the analysis of the shells (methods run: r²SCAN) used 9.1 vCPU-minutes.", "Of these, the runs added for the analysis of the Fermi level (methods run: r²SCAN) used 9.9 vCPU-minutes.", "A calculation may also rest on runs that weren't added for it."]}}